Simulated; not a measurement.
{"formula": "MnGe(SO4)3", "space_group": "R3c", "property": "effective masses", "method": {"name": "r²SCAN+U without spin–orbit coupling or phonons, as the bare bands' conductivity masses, averaged over each edge's carriers at 300 K", "program": "The DFT code and BoltzTraP2 26.3.1"}, "notes": ["A carrier's mass is the harmonic mean over directions.", "The distance to the next band is the least at one k-point, among the states within 0.1 eV of the edge.", "The moments are held in their order, which a real crystal may have lost at 300 K. Another order, even of nearly the same energy, can halve or double a heavy mass.", "Values are capped at 50 mₑ. A heavier mass is only rough, and the interpolation's noise can make it far too light.", "These masses can depend strongly on the U, and with the same U two codes differed by a quarter in one of our tests. Real carriers in such a crystal may hop as small polarons, which are left out.", "Coordinates of k are in the reciprocal axes of the conventional cell.", "The remaining notes are on the crystal's structure and ground state.", "In our tests on oxides of divalent Mn or Ni, the gap in r²SCAN with a U was mostly too narrow, by up to 1.8 eV.", "r²SCAN+U can choose the wrong magnetic order, or give one to a crystal that really has none."], "caution": "Some of these results are doubtful; see the notes after them.", "structure": {"cell": {"a": 8.067, "c": 23.255}, "sites": [["Mn", "6a", 0, 0, 0.0098], ["Ge", "6a", 0, 0, 0.2081], ["S", "18b", 0.0663, 0.3634, 0.2811], ["O", "18b", 0.0547, 0.2596, 0.9682], ["O", "18b", 0.0674, 0.2236, 0.5722], ["O", "18b", 0.1068, 0.2137, 0.2575], ["O", "18b", 0.2281, 0.1023, 0.6646]], "relaxed_in": "r²SCAN+U (U = 1.7 eV on Mn)", "starting_structure": "a guess, made by putting other elements into another crystal's structure, and relaxing or resizing it with learned potentials"}, "values": {"electron_mass_mₑ": 0.47, "electron_masses_by_direction_mₑ": {"in the ab plane": 0.56, "along c": 0.36}, "electron_density_of_states_mass_mₑ": 0.47, "effective_density_of_conduction_states_at_300_K_per_cm3": 8.2e+18, "conduction_bottom_at": "Γ", "distance_to_the_next_conduction_band_of_its_spin_eV": 2.76, "hole_mass_mₑ": "over 50", "hole_masses_by_direction_mₑ": {"in the ab plane": "over 50", "along c": "over 50"}, "hole_density_of_states_mass_mₑ": 29, "effective_density_of_valence_states_at_300_K_per_cm3": 3.9e+21, "valence_top_at": "zone-boundary point k = (0, 0, 1.5)", "distance_to_the_next_valence_band_of_its_spin_eV": 0.0}, "ground_state": {"method": "r²SCAN+U", "program": "dft", "energy_above_hull_meV_per_atom": 0, "magnetic_order": "antiferromagnetic"}, "notes_on_the_results": {"notes": ["Holes, whose edge lies at the zone-boundary point k = (0, 0, 1.5): 99 mₑ in the ab plane and 85 along c, with a harmonic mean of 94. Their density-of-states mass, with all bands and valleys, is 28.9 mₑ. Two bands of one spin meet at the edge, to within 5 meV."], "on_the_method": {"known_error": "We have no test on magnets or on bands as narrow as its holes', whose masses depend strongly on the functional and the U, and whose real carriers often hop as small polarons."}}, "run_times": {"this_property": ["r²SCAN+U single point with band energies, 7 runs (34 atoms, 108 k-points, spin-polarised): from 29 s (bands at 1 k-point) to 4.0 min (bands at 320 k-points) on 16 vCPUs (AMD EPYC), summing to 12 min.", "BoltzTraP2, band interpolation and Boltzmann transport (34 atoms, 6 bands, 161 irreducible k-points): 9 s on 4 vCPUs (Intel Xeon).", "Together these used 3.2 vCPU-hours."]}}